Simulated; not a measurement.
{"formula": "BiIrSe", "space_group": "P2_13", "property": "point defect", "of": {"defect": "I on Se's site"}, "method": {"name": "r²SCAN supercell at one k-point, searched from several starting structures in PBEsol, corrected for its size, and set against HSE06's band edges", "program": "VASP 6.6.1, with our DFT code for the band edges and the permittivity, and pydefect 0.10.1 for the correction", "known_error": "Twenty donors' levels were 0.15 eV from measured ones on average, but the seven deeper than 0.1 eV were 0.4 off and the worst 1.4; formation energies were 0.5 eV off for Schottky and Frenkel pairs, nearly all in halides, and a like calculation of neutral oxygen vacancies was 0.8 eV off."}, "notes": ["Charges from +1 to −1 were calculated, in a supercell of 48 atoms whose images lie 11.0 Å apart. There, at one mean-value k-point, away from Γ, VASP relaxed eight defect structures with PBEsol, and then, with r²SCAN, the best at each charge that the defect held. A relaxation stops, often at its first step in the second functional, once it is predicted to gain under 4 meV more in the first or 8 meV in the second, and that gain is counted. One that runs out of steps may have up to 50 meV left. The size correction (after Kumagai and Oba) uses a static permittivity of 27.", "I₂ is taken as no richer than at 1000 K and 1 bar, and all else is at 0 K.", "Only the nearest neighbours are listed, so longer bonds may be left out.", "The remaining notes are on the crystal's structure and ground state.", "Without spin–orbit coupling, the gap in r²SCAN of a compound of Pb, Bi or Po can be far wider than the real one, as it is in PbTe and Bi₂Te₃.", "With spin–orbit coupling a gap in r²SCAN is usually too narrow, so it needn't be nearer the real one than the gap without."], "caution": "Some of these results are doubtful; see the notes after them.", "structure": {"cell": {"a": 6.345}, "sites": [["Bi", "4a", 0.3703, 0.3703, 0.3703], ["Ir", "4a", 0.0132, 0.0132, 0.0132], ["Se", "4a", 0.6208, 0.6208, 0.6208]], "relaxed_in": "r²SCAN", "starting_structure": "a calculated one from the Materials Project"}, "values": {"host_band_gap_eV": 1.18, "stable_charges": [1, 0], "further_charges_may_be_stable": true, "transition_levels": [{"charges": "+1/0", "above_valence_band_eV": 1.17, "below_conduction_band_eV": 0.01, "kind": "shallow donor"}], "formation_energy_with_fermi_level_at_valence_band_top_eV": {"+1": 0.95, "0": 2.12}, "formation_energy_with_fermi_level_in_mid_gap_eV": 1.54, "growth_for_these_energies": {"favours_the_defect": "most", "chemical_potentials_from_elements_at_0_K_eV": {"I": -1.06, "Se": -0.88}, "in_equilibrium_with": ["I₂ gas at 1000 K and 1 bar", "elemental Ir", "solid IrBi₂ from the Materials Project"]}}, "ground_state": {"method": "r²SCAN", "program": "our DFT code", "energy_above_hull_meV_per_atom": 0, "magnetic_order": "none"}, "notes_on_the_results": {"notes": ["Aligned by the mean electrostatic potential, HSE06's valence-band top lies 0.25 eV below r²SCAN's, and its conduction-band bottom 0.14 eV above r²SCAN's, whose gap is 0.78 eV with the supercell's settings. These values leave out spin–orbit coupling, which narrows the ground state's gap by 0.16 eV. Unless it is said below, a deep level stays put while those edges move, so its depth changes by that edge's shift.", "The level (+1/0) is shallow: no deeper state of its electron was found by a search that began in PBEsol, and a hydrogen-like model with a calculated band mass of 0.5 free-electron masses binds it by under 0.01 eV.", "At a charge of +1, it has 3 Ir at 2.65 Å and 1 Bi at 2.95 Å, where Se had 3 Ir at 2.57 Å and 1 Bi at 2.75 Å.", "This method can miss carriers that trap themselves on low-spin Co in its oxides, so it may miss one on Ir here, and a shallow level may in truth be deep. At a charge of −1 the extra electrons spread widely from each of the search's usual starting structures that settled in PBEsol, whose conduction band lies too low. A DX centre isn't ruled out."]}, "run_times": {"this_property": ["Our DFT code, HSE06 single point with band energies (12 atoms, 54 k-points, bands at 4 k-points): 85 s on 16 vCPUs (AMD EPYC).", "Our DFT code, HSE06 single point (12 atoms, 54 k-points): 32 s on 16 vCPUs (AMD EPYC).", "Our DFT code, r²SCAN single point with band energies (12 atoms, 5×5×5 k-mesh, bands at 4 k-points): 17 s on 4 vCPUs (AMD EPYC).", "Our DFT code, r²SCAN DFPT Γ-point phonons, permittivity and Born charges with their ground state (12 atoms, 5×5×5 k-mesh, further k-points of its own for the field's response): 78 s on 16 vCPUs (AMD EPYC).", "pydefect, finite-size charge corrections, 7 runs: 2 to 4 s each on 4 vCPUs (Intel Xeon), summing to 22 s.", "Its runs, timed or not, include those on the perfect crystal, and any on an element, but not those behind its hull of competing phases."]}}